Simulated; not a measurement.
{"formula": "HfMnPd14", "space_group": "P4/mmm", "property": "magnetic ground state among collinear orders", "method": {"name": "r²SCAN", "program": "dft", "known_error": "On metals of V to Ni other than oxides and halides in our tests, it told rightly whether a magnet has a net moment or is an antiferromagnet in 82 of 96, made strong magnets' net moments 14% too large on average, and gave moments to 13 of 22 that have no magnetic order. Its competing phases and elements may have used any of our builds. Put on one zero, their energies agreed within 0.13 meV per atom in nine of ten, but about one magnetic run in fifty ended in another state."}, "notes": ["The moments are spins alone, and a site's is that within a sphere whose radius is about 0.4 of its atom's shortest bond.", "A label such as Pd2 counts that element's sites, in the structure's order.", "The values with spin–orbit coupling rest on a further run, with no atom moved and the spins started along c. All the others leave it out.", "Moments that are too large can reverse the polarisation's sign, as they do in iron.", "In our tests r²SCAN made most magnetic metals' net moments too large, a few by over half. A weak moment can be several times too large, and even a large one may not be real."], "caution": "Some of these results are doubtful; see the notes after them.", "values": {"magnetic_order": "ferromagnetic", "kind_of_order_is_decided_in_this_method": false, "net_moment_μB_per_formula_unit": 5.68, "magnetisation_T": 0.27, "site_moments_μB": {"Hf": -0.04, "Mn": 4.2, "Pd2": 0.12, "Pd3": 0.14, "Pd4": 0.12, "Pd5": 0.11}, "spin_polarisation_at_fermi_level_percent": -21, "with_spin_orbit": {"sizes_of_spin_moments_μB": {"Mn": 4.21}, "net_spin_moment_μB_per_formula_unit": 5.63}, "without_it_on_the_same_k_points": {"sizes_of_spin_moments_μB": {"Mn": 4.21}, "net_spin_moment_μB_per_formula_unit": 5.72}, "list_of_orders": [{"order": "parallel spins", "energy_meV_per_magnetic_atom": 0}, {"order": "spins opposed in 3/4 of the Mn–Mn pairs at 5.56 Å and half at 7.85 Å", "energy_meV_per_magnetic_atom": 4.6}, {"order": "spins opposed in none of the Mn–Mn pairs at 5.56 Å and all at 7.85 Å", "energy_meV_per_magnetic_atom": 5.4}, {"order": "spins opposed in all of the Mn–Mn pairs at 5.56 Å and none at 7.85 Å", "energy_meV_per_magnetic_atom": 7.0}]}, "structure": {"cell": {"a": 5.56, "c": 7.849}, "sites": [["Hf", "1a", 0, 0, 0], ["Mn", "1c", 0.5, 0.5, 0], ["Pd", "1b", 0, 0, 0.5], ["Pd", "1d", 0.5, 0.5, 0.5], ["Pd", "2e", 0, 0.5, 0.5], ["Pd", "2f", 0, 0.5, 0], ["Pd", "8r", 0.25, 0.25, 0.2473]], "relaxed_in": "r²SCAN", "starting_structure": "a calculated one from the Alexandria database"}, "ground_state": {"method": "r²SCAN", "program": "dft", "energy_above_hull_meV_per_atom": 22}, "notes_on_the_results": {"notes": ["By their coarse meshes of k-points, the list's energies can be several meV off.", "The polarisation is averaged over about 0.1 eV, and is negative since it favours the minority spin.", "The magnetic order is undecided, since the lowest states are too close to rank with confidence. One of them has opposed spins and no net moment, and the values are for another.", "This is the lowest state found from seven collinear starts. The list's distances and energies, per Mn, are from rougher runs with fewer k-points, on the structure relaxed from parallel spins. With the two compared states relaxed and with the full k-points, the best other state (spins opposed in none of the pairs at 5.56 Å and all at 7.85 Å) lies 1.5 meV per Mn higher. The list leaves out further states, from +7.2 up."]}}